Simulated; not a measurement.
{"series": "Ions by the loss of Me from SiMe₃₋ₙ(OH)ₙ, in the gas", "what_changes": "the number of Me ligands that OH replaces, n", "about": "These values are gathered from the members' own records, and the series may have further members that aren't given here. A pair of members is compared in the methods that have both. The methods disagree on it if two put it in opposite orders, each by more than any stated margin, and it's otherwise too close to tell if one is within that margin. Signs are counted likewise. A percentage is null where the mean size is within the margin. Agreement between methods doesn't show that they're right.", "quantities": [{"quantity": "the threshold at 0 K of dissociative attachment, with the electron on what is lost, in eV", "methods_and_checks": ["A threshold is the least energy that an electron has to bring for the parts at rest, with no barrier or resonance calculated, and a negative one means that the step gives out energy. Single points in PySCF, in a triple-zeta basis with diffuse functions (quadruple zeta for CCSD(T)), on ωB97X-D3(BJ) structures, with a shared spin–orbit shift and, unless the value is vertical, zero-point energy. A member may never have been made. Each ion has the lowest form that any start reached. Other isomers weren't searched for, and may lie lower. Thresholds of attachment aren't checked against measurements."], "members": [{"member": "e⁻ + SiMe3 → SiMe2 + CH3⁻", "ωB97M-V": 2.52, "PBE0-D3(BJ)": 2.91, "r²SCAN-D4": 2.93, "B2GP-PLYP-D3(BJ)": 2.73, "CCSD(T)": 2.59}, {"member": "e⁻ + SiMe2(OH) → SiMe(OH) + CH3⁻", "ωB97M-V": 2.05, "PBE0-D3(BJ)": 2.44, "r²SCAN-D4": 2.46, "B2GP-PLYP-D3(BJ)": 2.27, "CCSD(T)": 2.12}, {"member": "e⁻ + SiMe(OH)2 → Si(OH)2 + CH3⁻", "ωB97M-V": 1.53, "PBE0-D3(BJ)": 1.93, "r²SCAN-D4": 1.96, "B2GP-PLYP-D3(BJ)": 1.75, "CCSD(T)": 1.62}], "agreement": {"margin": 0.05, "all methods": {"on_each_member's_sign": {"agree": 3, "disagree": 0}, "on_each_pair's_order": {"agree": 3, "disagree": 0}}, "PBE0-D3(BJ) against ωB97M-V": {"on_each_member's_sign": {"agree": 3, "disagree": 0}, "on_each_pair's_order": {"agree": 3, "disagree": 0}, "mean_difference": 0.393, "mean_absolute_difference_as_percent_of_the_mean_size": 19.3, "mean_absolute_difference_in_changes_between_members_as_percent_of_their_mean_size": 1.0}, "r²SCAN-D4 against ωB97M-V": {"on_each_member's_sign": {"agree": 3, "disagree": 0}, "on_each_pair's_order": {"agree": 3, "disagree": 0}, "mean_difference": 0.417, "mean_absolute_difference_as_percent_of_the_mean_size": 20.5, "mean_absolute_difference_in_changes_between_members_as_percent_of_their_mean_size": 2.0}, "B2GP-PLYP-D3(BJ) against ωB97M-V": {"on_each_member's_sign": {"agree": 3, "disagree": 0}, "on_each_pair's_order": {"agree": 3, "disagree": 0}, "mean_difference": 0.217, "mean_absolute_difference_as_percent_of_the_mean_size": 10.7, "mean_absolute_difference_in_changes_between_members_as_percent_of_their_mean_size": 1.0}, "CCSD(T) against ωB97M-V": {"on_each_member's_sign": {"agree": 3, "disagree": 0}, "on_each_pair's_order": {"agree": 3, "disagree": 0}, "mean_difference": 0.0767, "mean_absolute_difference_as_percent_of_the_mean_size": 3.8, "mean_absolute_difference_in_changes_between_members_as_percent_of_their_mean_size": 2.0}}}, {"quantity": "the threshold at 0 K of dissociative ionisation, in eV", "methods_and_checks": ["A threshold is the least energy that an electron has to bring for the parts at rest, with no barrier or resonance calculated, and a negative one means that the step gives out energy. Single points in PySCF, in a triple-zeta basis with diffuse functions (quadruple zeta for CCSD(T)), on ωB97X-D3(BJ) structures, with a shared spin–orbit shift and, unless the value is vertical, zero-point energy. A member may never have been made. Each ion has the lowest form that any start reached. Other isomers weren't searched for, and may lie lower. The check that follows covers only the members that are marked as within it. On 16 measured thresholds of dissociative ionisation (of halomethanes, three hydrides and three carbonyls), ωB97M-V is off by a mean of 0.25 eV (2.1%), which passes the limit of 3% that was set beforehand, as do its trends."], "members": [{"member": "e⁻ + SiMe3 → SiMe2⁺ + CH3 + 2 e⁻", "ωB97M-V": 10.32, "PBE0-D3(BJ)": 10.4, "r²SCAN-D4": 10.28, "B2GP-PLYP-D3(BJ)": 10.32, "CCSD(T)": 10.49}, {"member": "e⁻ + SiMe2(OH) → SiMe(OH)⁺ + CH3 + 2 e⁻", "ωB97M-V": 10.27, "PBE0-D3(BJ)": 10.37, "r²SCAN-D4": 10.24, "B2GP-PLYP-D3(BJ)": 10.28, "CCSD(T)": 10.42}, {"member": "e⁻ + SiMe(OH)2 → Si(OH)2⁺ + CH3 + 2 e⁻", "ωB97M-V": 10.7, "PBE0-D3(BJ)": 10.8, "r²SCAN-D4": 10.62, "B2GP-PLYP-D3(BJ)": 10.69, "CCSD(T)": 10.81}], "agreement": {"margin": 0.05, "all methods": {"on_each_member's_sign": {"agree": 3, "disagree": 0}, "on_each_pair's_order": {"agree": 2, "disagree": 0, "too_close_to_tell": 1}}, "PBE0-D3(BJ) against ωB97M-V": {"on_each_member's_sign": {"agree": 3, "disagree": 0}, "on_each_pair's_order": {"agree": 2, "disagree": 0, "too_close_to_tell": 1}, "mean_difference": 0.0933, "mean_absolute_difference_as_percent_of_the_mean_size": 0.9, "mean_absolute_difference_in_changes_between_members_as_percent_of_their_mean_size": 4.7}, "r²SCAN-D4 against ωB97M-V": {"on_each_member's_sign": {"agree": 3, "disagree": 0}, "on_each_pair's_order": {"agree": 2, "disagree": 0, "too_close_to_tell": 1}, "mean_difference": -0.05, "mean_absolute_difference_as_percent_of_the_mean_size": 0.5, "mean_absolute_difference_in_changes_between_members_as_percent_of_their_mean_size": 11.6}, "B2GP-PLYP-D3(BJ) against ωB97M-V": {"on_each_member's_sign": {"agree": 3, "disagree": 0}, "on_each_pair's_order": {"agree": 2, "disagree": 0, "too_close_to_tell": 1}, "mean_difference": 0.0, "mean_absolute_difference_as_percent_of_the_mean_size": 0.1, "mean_absolute_difference_in_changes_between_members_as_percent_of_their_mean_size": 4.7}, "CCSD(T) against ωB97M-V": {"on_each_member's_sign": {"agree": 3, "disagree": 0}, "on_each_pair's_order": {"agree": 2, "disagree": 0, "too_close_to_tell": 1}, "mean_difference": 0.143, "mean_absolute_difference_as_percent_of_the_mean_size": 1.4, "mean_absolute_difference_in_changes_between_members_as_percent_of_their_mean_size": 14.0}}}, {"quantity": "the threshold at 0 K of dissociative attachment, with the electron on what remains, in eV", "methods_and_checks": ["A threshold is the least energy that an electron has to bring for the parts at rest, with no barrier or resonance calculated, and a negative one means that the step gives out energy. Single points in PySCF, in a triple-zeta basis with diffuse functions (quadruple zeta for CCSD(T)), on ωB97X-D3(BJ) structures, with a shared spin–orbit shift and, unless the value is vertical, zero-point energy. A member may never have been made. Each ion has the lowest form that any start reached. Other isomers weren't searched for, and may lie lower. Thresholds of attachment aren't checked against measurements."], "members": [{"member": "e⁻ + SiMe3 → SiMe2⁻ + CH3", "ωB97M-V": 2.25, "PBE0-D3(BJ)": 2.28, "r²SCAN-D4": 2.14, "B2GP-PLYP-D3(BJ)": 2.27, "CCSD(T)": 2.2}, {"member": "e⁻ + SiMe2(OH) → SiMe(OH)⁻ + CH3", "ωB97M-V": 2.18, "PBE0-D3(BJ)": 2.21, "r²SCAN-D4": 2.09, "B2GP-PLYP-D3(BJ)": 2.22, "CCSD(T)": 2.14}], "agreement": {"margin": 0.05, "all methods": {"on_each_member's_sign": {"agree": 2, "disagree": 0}, "on_each_pair's_order": {"agree": 0, "disagree": 0, "too_close_to_tell": 1}}, "PBE0-D3(BJ) against ωB97M-V": {"on_each_member's_sign": {"agree": 2, "disagree": 0}, "on_each_pair's_order": {"agree": 1, "disagree": 0}, "mean_difference": 0.03, "mean_absolute_difference_as_percent_of_the_mean_size": 1.4, "mean_absolute_difference_in_changes_between_members_as_percent_of_their_mean_size": 0.0}, "r²SCAN-D4 against ωB97M-V": {"on_each_member's_sign": {"agree": 2, "disagree": 0}, "on_each_pair's_order": {"agree": 0, "disagree": 0, "too_close_to_tell": 1}, "mean_difference": -0.1, "mean_absolute_difference_as_percent_of_the_mean_size": 4.5, "mean_absolute_difference_in_changes_between_members_as_percent_of_their_mean_size": 28.6}, "B2GP-PLYP-D3(BJ) against ωB97M-V": {"on_each_member's_sign": {"agree": 2, "disagree": 0}, "on_each_pair's_order": {"agree": 0, "disagree": 0, "too_close_to_tell": 1}, "mean_difference": 0.03, "mean_absolute_difference_as_percent_of_the_mean_size": 1.4, "mean_absolute_difference_in_changes_between_members_as_percent_of_their_mean_size": 28.6}, "CCSD(T) against ωB97M-V": {"on_each_member's_sign": {"agree": 2, "disagree": 0}, "on_each_pair's_order": {"agree": 1, "disagree": 0}, "mean_difference": -0.045, "mean_absolute_difference_as_percent_of_the_mean_size": 2.0, "mean_absolute_difference_in_changes_between_members_as_percent_of_their_mean_size": 14.3}}}]}